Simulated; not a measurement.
{"series": "decomposition of an adsorbed fragment, as the site changes (reaction: SnH₃* → SnH₂* + H*; crystal: Ge; face: (001)-2×1; cover of the other sites: none; other atom's group: H)", "what_changes": "the site", "about": "These values are gathered from the members' own records, and the series may have further members that aren't given here. A pair of members is compared in the methods that have both. The methods disagree on it if two put it in opposite orders, each by more than any stated margin, and it's otherwise too close to tell if one is within that margin. Signs are counted likewise. A percentage is null where the mean size is within the margin. Agreement between methods doesn't show that they're right.", "quantities": [{"quantity": "the reaction energy, in eV", "methods_and_checks": ["Plane-wave PAW DFT on slabs in the DFT code, with no zero-point terms. A learned potential proposed the structures, r²SCAN+rVV10 converged them, and any other method is a single point on those. This sort of step missed our check against measurements. Against a barrier that we estimated from the measured lifetime of SiH₃ on Si(001) and an assumed prefactor, with zero-point terms added and the lowest of our mechanisms, r²SCAN+rVV10 was 0.34 eV too low (36% of its size). On the same structures the error was 0.34 eV (37%) in HSE06-D3(BJ), 0.53 eV (56%) in rev-vdW-DF2, 0.40 eV (43%) in RPBE. RPBE has no dispersion term, so can put a state that dispersion binds, as it does a large adsorbed molecule, far too high. The methods' agreement is therefore also counted without it."], "members": [{"member": "at neighbouring atoms of two dimers in one row (Ge–SnH₃ and Ge–H)", "note": "Its own record lists a doubt.", "r²SCAN+rVV10": -0.68, "HSE06-D3(BJ)": -0.55, "rev-vdW-DF2": -0.24, "RPBE": -0.22}, {"member": "at the two atoms of one dimer (Ge–SnH₃ and Ge–H)", "note": "Its own record lists a doubt.", "r²SCAN+rVV10": -0.83, "HSE06-D3(BJ)": -0.76, "rev-vdW-DF2": -0.61, "RPBE": -0.53}], "agreement": {"margin": 0.03, "all methods but RPBE": {"on_each_member's_sign": {"agree": 2, "disagree": 0}, "on_each_pair's_order": {"agree": 1, "disagree": 0}}, "all methods": {"on_each_member's_sign": {"agree": 2, "disagree": 0}, "on_each_pair's_order": {"agree": 1, "disagree": 0}}, "HSE06-D3(BJ) against r²SCAN+rVV10": {"on_each_member's_sign": {"agree": 2, "disagree": 0}, "on_each_pair's_order": {"agree": 1, "disagree": 0}, "mean_difference": 0.1, "mean_absolute_difference_as_percent_of_the_mean_size": 13.2, "mean_absolute_difference_in_changes_between_members_as_percent_of_their_mean_size": 40.0}, "rev-vdW-DF2 against r²SCAN+rVV10": {"on_each_member's_sign": {"agree": 2, "disagree": 0}, "on_each_pair's_order": {"agree": 1, "disagree": 0}, "mean_difference": 0.33, "mean_absolute_difference_as_percent_of_the_mean_size": 43.7, "mean_absolute_difference_in_changes_between_members_as_percent_of_their_mean_size": 146.7}, "RPBE against r²SCAN+rVV10": {"on_each_member's_sign": {"agree": 2, "disagree": 0}, "on_each_pair's_order": {"agree": 1, "disagree": 0}, "mean_difference": 0.38, "mean_absolute_difference_as_percent_of_the_mean_size": 50.3, "mean_absolute_difference_in_changes_between_members_as_percent_of_their_mean_size": 106.7}}}]}